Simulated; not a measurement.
{"formula": "Cs2RbTiBr6", "space_group": "Pmmn", "property": "magnetic ground state among collinear orders", "method": {"name": "r²SCAN+U+rVV10 (U = 1.4 eV on Ti)", "program": "dft", "known_error": "On oxides and halides with a U in our tests, it told rightly whether a magnet has a net moment or is an antiferromagnet in 158 of 184, missed measured ordered moments by 0.3 μB on average, and gave an order to 10 of 11 that really have none. Its competing phases and elements may have used any of our builds. Put on one zero, their energies agreed within 0.13 meV per atom in nine of ten, but about one magnetic run in fifty ended in another state."}, "notes": ["The moments are spins alone, and a site's is that within a sphere whose radius is about 0.4 of its atom's shortest bond.", "In our tests on five chlorides and bromides, the gap in r²SCAN with a U was up to 1.5 eV too narrow.", "A U can give moments to a compound with one d electron that really has none, as it does the metal SrVO₃, and VO₂, whose ions really pair."], "caution": "Some of these results are doubtful; see the notes after them.", "values": {"magnetic_order": "ferromagnetic", "kind_of_order_is_decided_in_this_method": false, "net_moment_μB_per_formula_unit": 1.0, "magnetisation_T": 0.03, "site_moments_μB": {"Ti": 0.88}, "list_of_orders": [{"order": "spins opposed in all of the Ti–Ti pairs at 7.76 Å, half at 7.88 Å and half at 8.50 Å", "energy_meV_per_magnetic_atom": -0.1}, {"order": "spins opposed in none of the Ti–Ti pairs at 7.76 Å, none at 7.88 Å and all at 8.50 Å", "energy_meV_per_magnetic_atom": 0.0}, {"order": "spins opposed in none of the Ti–Ti pairs at 7.76 Å, all at 7.88 Å and none at 8.50 Å", "energy_meV_per_magnetic_atom": 0.0}, {"order": "spins opposed in none of the Ti–Ti pairs at 7.76 Å, half at 7.88 Å and half at 8.50 Å", "energy_meV_per_magnetic_atom": 0.0}, {"order": "parallel spins", "energy_meV_per_magnetic_atom": 0}]}, "structure": {"origin_choice": 2, "cell": {"a": 7.764, "b": 11.507, "c": 8.637}, "sites": [["Cs", "4e", 0.25, 0.0175, 0.2113], ["Rb", "2a", 0.25, 0.25, 0.7109], ["Ti", "2b", 0.25, 0.75, 0.7841], ["Br", "4e", 0.25, 0.5236, 0.7859], ["Br", "4f", 0.5148, 0.25, 0.4259], ["Br", "4f", 0.5181, 0.25, 0.9996]], "relaxed_in": "r²SCAN+U+rVV10 (U = 1.4 eV on Ti)", "starting_structure": "a calculated one from the Alexandria database"}, "ground_state": {"method": "r²SCAN+U+rVV10", "program": "dft", "energy_above_hull_meV_per_atom": 37}, "notes_on_the_results": {"notes": ["By their coarse meshes of k-points, the list's energies can be several meV off.", "The magnetic order is undecided, since the lowest states are too close to rank with confidence. One of them has opposed spins and no net moment, and the values are for another. The spins lie 7.8 Å or more apart and hardly couple, so they would be paramagnetic at all but the lowest temperatures.", "This is the lowest state found from seven collinear starts. The list's distances and energies, per Ti, are from rougher runs with fewer k-points, on the structure relaxed from parallel spins. The differences below zero are too small for those runs to tell, and the lowest had no final run. The gap depends on the order: in r²SCAN+U+rVV10 and on the same k-points, another state, with opposed spins and no net moment, has a gap that is 0.11 eV wider. In the rougher runs, an opposed order at −0.1 meV per Ti has a gap in r²SCAN+U+rVV10 that is 0.16 eV wider than parallel spins'. The list leaves out further states, from 0.0 up.", "The electrons with a U may settle in several states, and this is the lowest that a search found in this cell."]}}